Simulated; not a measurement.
{"subject": "A step of wet etching: the Si–N bond of Si(NH₂)₂(OH)–NHSiH₃, attacked in water by H₃O⁺ (hydrolysis), with no further water molecules", "context": "The cluster is a free molecule that stands for one site of silicon nitride, with no lattice to hold it. The etchant is met in acid baths. Clusters and etchants are crossed systematically, so this needn't be a workable etch, and one step's rate isn't a film's etch rate.", "cluster_smiles": "N[Si:1](N)(O)[NH:2][SiH3]", "etchant_smiles": "[OH3+:3]", "numbered_atoms": "1 is the centre, 2 leaves it, and 3 or an atom like it attacks. Protons on N, O, S and halogens are free to move, so the names are of the starting forms.", "total_charge": 1, "method": {"search": "A learned potential (OrbMol-v2), with a correction for the solvent that we fitted to DFT, searched at random for the complexes, intermediates and saddles, with protons passing directly or by way of the other molecules. It kept only paths on which the named etchant breaks the named bond, though a water may bind the centre too, and which leave the cluster's other bonds whole. So an attack by another of the molecules, on another bond or on a capping group may be faster. Most of that search ran on a quicker network that we taught to copy the potential, which then refined the lowest. All structures are closed shells, so no path by way of radicals, or of the solid's own electrons and holes, was searched.", "structures_and_vibrations": "B3LYP-D4 in PySCF, in a C-PCM continuum of water with SMD's radii (but at least 2 Å for metals), then converged the lowest candidates, followed each saddle downhill to both its ends by relaxations in short steps, and gave the vibrations, by differences of its forces. Its basis is def2-SVP on H to F, and def2-TZVP on heavier atoms without the main groups' f functions, with diffuse functions on N, chalcogens and halogens. Every structure, vibration and energy here is from DFT or beyond. ", "energies": "Final energies are single points by PySCF, in the def2-TZVPD basis with density fitting, in SMD's continuum of water at 25 °C, with SMD18's radii for Br and I and at least 2 Å for each metal. Elements past Kr have def2's scalar-relativistic core potentials, and there is no other relativity, no spin–orbit coupling and no counterpoise correction. The second continuum is C-PCM, with 1.2 times the van der Waals radii (1.32 Å for H, and at least 2.4 Å for metals) and no surface tensions. The values in a vacuum are on the same structures. There most ions with two or more negative charges don't bind their last electrons, which only the basis holds in. CCSD(T) is a composite estimate of its basis limit in a vacuum, with ωB97M-V's solvation energy added: Hartree–Fock in quadruple zeta, MP2's correlation extrapolated from triple and quadruple zeta (both by PySCF), and Psi4's DLPNO-CCSD(T) less its local MP2 in triple zeta, with its normal cut-offs, but for a tight one on pairs and looser ones on triples. The bases are jun-cc-pV(n+d)Z for H, B to F and Al to Cl, cc-pwCVnZ for the d block, and aug-cc-pwCVnZ less its highest diffuse shell for the heavier p block, with core potentials from Cu on. The d block's outer cores and the heavier p block's d shells are correlated, and other cores are frozen. On 14 small reactions of ours, the local approximation was 0.014 eV (0.6% of their mean size) from canonical CCSD(T) on average, and at most 0.04 eV (3%), and bound every complex a little too weakly.", "charges_and_bond_orders": "Charges, Wiberg's bond orders (both in intrinsic atomic orbitals) and frontier levels are ωB97M-V's in SMD. Atoms are numbered by their lines in that point's own structure, and angles are in degrees.", "free_energies": "A free energy adds to each method's energy the zero-point and thermal terms of a rigid rotor and harmonic oscillator, with Grimme's free-rotor entropy for soft modes, at 1 mol/L. Each state is the lowest arrangement that was found for it, with no symmetry number or entropy of conformers, so values are for one bond. Changes of conformer and of hydrogen bonds, the moves of protons away from an intermediate's centre or within the reactants' and products' complexes, and a metal's uptake of water are all taken to be fast.", "barriers_and_rates": "The barrier is the largest rise in free energy along the path, from the separate reactants, their complex, or any intermediate that is reached before that rise's top. B3LYP-D4, with estimated thermal terms, judges which minima off the path are so reached. But where such a minimum seemed deep enough to raise the barrier, and its way in lay within about 30 kJ/mol of that top, ωB97M-V at 25 °C settles it for all methods. Every method's barrier is along the path that is lowest by ωB97M-V, which needn't be its own lowest. Rates are Eyring's, with no tunnelling or recrossing. The continuum is that of pure water at 25 °C at every temperature, which is a rough stand-in for a hot or concentrated bath, and its own entropy is counted in the energy. Bringing molecules together costs a gas's entropy here, so a barrier from the separate reactants probably grows too fast with temperature, by roughly 15 kJ/mol in 100 K, and these rates give no reliable activation energy."}, "known_errors": "These calculations missed their check against measurements, in every method. On 31 measured rates of molecules in water, ωB97M-V's barriers are 13 kJ/mol (17%) off on average, which is over a hundredfold in rate. It orders 49 of 53 clearly different pairs of molecules' rates rightly, but its differences are about as far off as the measured ones are large. Against 19 etch rates of Si, Ge and their compounds, each taken as one site's barrier, it's 27 kJ/mol (30%) off, and orders only 16 of 21 clear pairs rightly, so it doesn't predict selectivities. Its 22 activation energies are 30 kJ/mol (51%) too low on average. No molecule tested an oxidation, fluoride's attack on Si, or any bond of Si or Ge but Si–O, and nothing tested HfO₂, ZrO₂, a low-k film or any III–V compound but AlN. For Si–N bonds, ωB97M-V's barriers are 38 kJ/mol (40%) too low on average against six etch rates of silicon nitride, and they wrongly make it faster than silica in dilute HF. The continuum alone hydrates a small ion too weakly, so with few waters the separate reactants lie too high, by tens of kJ/mol where there are none, and the levels above them are too low. The barrier can still be much higher, with so little water to carry a proton or hydrate the group that leaves. Water's own path also runs in such a bath, so a barrier above water's doesn't mean that this etchant slows the step. In our own tests, three new searches in place of the one, with an earlier and less thorough way of following them up, moved 102 barriers by 4 kJ/mol (6%) on average, 13 of them by over 10, and by at most 26. Converging and vibrating the structures again in a triple-zeta basis on every atom moved 21 smaller cases' barriers by 1.2 kJ/mol (1.4%) on average, and by at most 4. The forces leave out the grid's response. Adding it, on a finer grid, moved 34 structures' free energies by 0.3 kJ/mol on average (0.4% of a typical barrier), and by at most 3.", "separate_reactants": {"about": "The zero of every level is the cluster alone at 1 mol/L, and the etchant together with its waters at 1 mol/L, each in the continuum.", "cluster": {"centre": "Si2", "centre's_charge": 1.8, "centre's_neighbours": [{"atoms": "Si2–N5", "group": "NH(Si), which leaves", "length_ang": 1.723, "bond_order": 0.75, "charge": -1.21, "hydrogen_bonds_accepted": 0}, {"atoms": "Si2–N1", "group": "NH₂", "length_ang": 1.705, "bond_order": 0.84, "charge": -1.05, "hydrogen_bonds_accepted": 0, "angle_from_the_leaving_atom": 107}, {"atoms": "Si2–N3", "group": "NH₂", "length_ang": 1.713, "bond_order": 0.81, "charge": -1.06, "hydrogen_bonds_accepted": 0, "angle_from_the_leaving_atom": 121}, {"atoms": "Si2–O4", "group": "OH", "length_ang": 1.667, "bond_order": 0.7, "charge": -0.92, "hydrogen_bonds_accepted": 0, "angle_from_the_leaving_atom": 100}], "highest_filled_eV": -9.376, "lowest_empty_eV": 0.776}, "etchant_with_its_waters": {"molecules": "H₃O⁺", "highest_filled_eV": -15.674}}, "mechanism": "associative: the centre takes a new group, and the bond breaks afterwards", "lowest_path_found": [{"point": "the reactants' complex", "molecules": "Si₂H₁₀N₃O⁺ + H₂O", "free_energy_at_25_C_kJ_per_mol": {"ωB97M-V": -85.4, "PBE0-D3(BJ)": -94.7, "r²SCAN-D4": -91.2, "LC-ωPBE-D3(BJ)": -92.1, "CCSD(T)": -85.5, "ωB97M-V in C-PCM": -109.3}, "energy_without_thermal_terms_by_ωB97M-V_kJ_per_mol": -123.7, "centre": "Si2", "centre's_charge": 1.84, "centre's_neighbours": [{"atoms": "Si2–N5", "group": "NH(Si), which leaves", "length_ang": 1.694, "bond_order": 0.82, "charge": -1.2, "hydrogen_bonds_accepted": 0}, {"atoms": "Si2–N1", "group": "NH₃", "length_ang": 1.857, "bond_order": 0.52, "charge": -0.79, "hydrogen_bonds_accepted": 0, "angle_from_the_leaving_atom": 104}, {"atoms": "Si2–N3", "group": "NH₂", "length_ang": 1.681, "bond_order": 0.88, "charge": -1.05, "hydrogen_bonds_accepted": 0, "angle_from_the_leaving_atom": 110}, {"atoms": "Si2–O4", "group": "OH", "length_ang": 1.618, "bond_order": 0.82, "charge": -0.92, "hydrogen_bonds_accepted": 0, "angle_from_the_leaving_atom": 119}]}, {"point": "saddle 1", "what": "Between the two ends of its descents, Si2–O7 forms and H17 moves from O7 to N3.", "unstable_mode_per_cm": "1395i", "that_mode_mostly_changes": ["N3–H17", "O7–H17"], "free_energy_at_25_C_kJ_per_mol": {"ωB97M-V": -14.4, "PBE0-D3(BJ)": -26.8, "r²SCAN-D4": -27.7, "LC-ωPBE-D3(BJ)": -23.9, "CCSD(T)": -8.8, "ωB97M-V in C-PCM": -39.7}, "energy_without_thermal_terms_by_ωB97M-V_kJ_per_mol": -62.7, "centre": "Si2", "centre's_charge": 1.81, "centre's_neighbours": [{"atoms": "Si2–N5", "group": "NH(Si), which leaves", "length_ang": 1.702, "bond_order": 0.83, "charge": -1.18, "hydrogen_bonds_accepted": 0}, {"atoms": "Si2–N1", "group": "NH₃", "length_ang": 1.92, "bond_order": 0.48, "charge": -0.77, "hydrogen_bonds_accepted": 0, "angle_from_the_leaving_atom": 95}, {"atoms": "Si2–N3", "group": "NH₂", "length_ang": 1.804, "bond_order": 0.61, "charge": -0.95, "hydrogen_bonds_accepted": 1, "angle_from_the_leaving_atom": 118}, {"atoms": "Si2–O4", "group": "OH", "length_ang": 1.647, "bond_order": 0.77, "charge": -0.89, "hydrogen_bonds_accepted": 0, "angle_from_the_leaving_atom": 126}, {"atoms": "Si2–O7", "group": "OH₂", "length_ang": 1.963, "bond_order": 0.37, "charge": -0.79, "hydrogen_bonds_accepted": 0, "angle_from_the_leaving_atom": 89}], "other_changing_bonds": [{"atoms": "N3–H17", "length_ang": 1.349, "bond_order": 0.38}, {"atoms": "O7–H17", "length_ang": 1.188, "bond_order": 0.44}]}, {"point": "intermediate 1", "what": "an adduct", "molecules": "Si₂H₁₂N₃O₂⁺", "free_energy_at_25_C_kJ_per_mol": {"ωB97M-V": -135.0, "PBE0-D3(BJ)": -141.5, "r²SCAN-D4": -142.5, "LC-ωPBE-D3(BJ)": -143.2, "CCSD(T)": -137.1, "ωB97M-V in C-PCM": -156.3}, "energy_without_thermal_terms_by_ωB97M-V_kJ_per_mol": -196.7, "centre": "Si2", "centre's_charge": 1.81, "centre's_neighbours": [{"atoms": "Si2–N5", "group": "NH(Si), which leaves", "length_ang": 1.725, "bond_order": 0.78, "charge": -1.19, "hydrogen_bonds_accepted": 0}, {"atoms": "Si2–N1", "group": "NH₃", "length_ang": 1.994, "bond_order": 0.44, "charge": -0.77, "hydrogen_bonds_accepted": 0, "angle_from_the_leaving_atom": 92}, {"atoms": "Si2–N3", "group": "NH₃", "length_ang": 1.945, "bond_order": 0.45, "charge": -0.76, "hydrogen_bonds_accepted": 0, "angle_from_the_leaving_atom": 92}, {"atoms": "Si2–O4", "group": "OH", "length_ang": 1.665, "bond_order": 0.72, "charge": -0.92, "hydrogen_bonds_accepted": 0, "angle_from_the_leaving_atom": 121}, {"atoms": "Si2–O7", "group": "OH", "length_ang": 1.665, "bond_order": 0.72, "charge": -0.92, "hydrogen_bonds_accepted": 0, "angle_from_the_leaving_atom": 121}]}, {"point": "saddle 2", "what": "Between the two ends of its descents, H17 moves from N3 to N5.", "unstable_mode_per_cm": "1586i", "that_mode_mostly_changes": ["N5–H17", "N3–H17"], "free_energy_at_25_C_kJ_per_mol": {"ωB97M-V": -11.0, "PBE0-D3(BJ)": -27.6, "r²SCAN-D4": -29.9, "LC-ωPBE-D3(BJ)": -21.0, "CCSD(T)": -8.8, "ωB97M-V in C-PCM": -36.7}, "energy_without_thermal_terms_by_ωB97M-V_kJ_per_mol": -60.2, "centre": "Si2", "centre's_charge": 1.83, "centre's_neighbours": [{"atoms": "Si2–N5", "group": "NH₂(Si), which leaves", "length_ang": 1.915, "bond_order": 0.5, "charge": -1.09, "hydrogen_bonds_accepted": 0}, {"atoms": "Si2–N1", "group": "NH₃", "length_ang": 1.955, "bond_order": 0.45, "charge": -0.77, "hydrogen_bonds_accepted": 0, "angle_from_the_leaving_atom": 172}, {"atoms": "Si2–N3", "group": "NH₂", "length_ang": 1.824, "bond_order": 0.58, "charge": -0.94, "hydrogen_bonds_accepted": 0, "angle_from_the_leaving_atom": 79}, {"atoms": "Si2–O4", "group": "OH", "length_ang": 1.652, "bond_order": 0.76, "charge": -0.9, "hydrogen_bonds_accepted": 0, "angle_from_the_leaving_atom": 97}, {"atoms": "Si2–O7", "group": "OH", "length_ang": 1.649, "bond_order": 0.75, "charge": -0.89, "hydrogen_bonds_accepted": 0, "angle_from_the_leaving_atom": 91}], "other_changing_bonds": [{"atoms": "N3–H17", "length_ang": 1.317, "bond_order": 0.41}, {"atoms": "N5–H17", "length_ang": 1.315, "bond_order": 0.41}]}, {"point": "intermediate 2", "what": "an adduct", "molecules": "Si₂H₁₂N₃O₂⁺", "free_energy_at_25_C_kJ_per_mol": {"ωB97M-V": -114.2, "PBE0-D3(BJ)": -117.7, "r²SCAN-D4": -118.8, "LC-ωPBE-D3(BJ)": -121.1, "CCSD(T)": -115.5, "ωB97M-V in C-PCM": -137.7}, "energy_without_thermal_terms_by_ωB97M-V_kJ_per_mol": -173.1, "centre": "Si2", "centre's_charge": 1.79, "centre's_neighbours": [{"atoms": "Si2–N5", "group": "NH₂(Si), which leaves", "length_ang": 1.965, "bond_order": 0.44, "charge": -0.93, "hydrogen_bonds_accepted": 0}, {"atoms": "Si2–N1", "group": "NH₂", "length_ang": 1.706, "bond_order": 0.84, "charge": -1.05, "hydrogen_bonds_accepted": 0, "angle_from_the_leaving_atom": 91}, {"atoms": "Si2–N3", "group": "NH₃", "length_ang": 1.978, "bond_order": 0.45, "charge": -0.77, "hydrogen_bonds_accepted": 0, "angle_from_the_leaving_atom": 178}, {"atoms": "Si2–O4", "group": "OH", "length_ang": 1.669, "bond_order": 0.69, "charge": -0.91, "hydrogen_bonds_accepted": 0, "angle_from_the_leaving_atom": 87}, {"atoms": "Si2–O7", "group": "OH", "length_ang": 1.668, "bond_order": 0.7, "charge": -0.92, "hydrogen_bonds_accepted": 0, "angle_from_the_leaving_atom": 87}]}, {"point": "saddle 3", "what": "Between the two ends of its descents, Si2–N5 breaks.", "unstable_mode_per_cm": "81i", "that_mode_mostly_changes": ["Si2–N5"], "free_energy_at_25_C_kJ_per_mol": {"ωB97M-V": -93.9, "PBE0-D3(BJ)": -96.7, "r²SCAN-D4": -99.2, "LC-ωPBE-D3(BJ)": -96.7, "CCSD(T)": -90.0, "ωB97M-V in C-PCM": -118.2}, "energy_without_thermal_terms_by_ωB97M-V_kJ_per_mol": -138.1, "centre": "Si2", "centre's_charge": 1.88, "centre's_neighbours": [{"atoms": "Si2–N5", "group": "NH₂(Si), which leaves", "length_ang": 2.944, "bond_order": 0.08, "charge": -1.01, "hydrogen_bonds_accepted": 0}, {"atoms": "Si2–N1", "group": "NH₂", "length_ang": 1.678, "bond_order": 0.88, "charge": -1.05, "hydrogen_bonds_accepted": 0, "angle_from_the_leaving_atom": 82}, {"atoms": "Si2–N3", "group": "NH₃", "length_ang": 1.854, "bond_order": 0.53, "charge": -0.78, "hydrogen_bonds_accepted": 0, "angle_from_the_leaving_atom": 173}, {"atoms": "Si2–O4", "group": "OH", "length_ang": 1.627, "bond_order": 0.78, "charge": -0.89, "hydrogen_bonds_accepted": 0, "angle_from_the_leaving_atom": 81}, {"atoms": "Si2–O7", "group": "OH", "length_ang": 1.632, "bond_order": 0.78, "charge": -0.9, "hydrogen_bonds_accepted": 0, "angle_from_the_leaving_atom": 77}]}, {"point": "the products' complex", "molecules": "SiH₇N₂O₂⁺ + SiH₅N", "free_energy_at_25_C_kJ_per_mol": {"ωB97M-V": -109.5, "PBE0-D3(BJ)": -120.0, "r²SCAN-D4": -121.0, "LC-ωPBE-D3(BJ)": -115.8, "CCSD(T)": -107.7, "ωB97M-V in C-PCM": -135.0}, "energy_without_thermal_terms_by_ωB97M-V_kJ_per_mol": -153.2, "centre": "Si2", "centre's_charge": 1.9, "centre's_neighbours": [{"atoms": "Si2–N5", "group": "NH₂(Si), which leaves", "length_ang": 3.779, "bond_order": 0, "charge": -0.99, "hydrogen_bonds_accepted": 1}, {"atoms": "Si2–N1", "group": "NH₃", "length_ang": 1.853, "bond_order": 0.51, "charge": -0.8, "hydrogen_bonds_accepted": 0}, {"atoms": "Si2–N3", "group": "NH₂", "length_ang": 1.673, "bond_order": 0.89, "charge": -1.06, "hydrogen_bonds_accepted": 0}, {"atoms": "Si2–O4", "group": "OH", "length_ang": 1.628, "bond_order": 0.78, "charge": -0.9, "hydrogen_bonds_accepted": 0}, {"atoms": "Si2–O7", "group": "OH", "length_ang": 1.604, "bond_order": 0.85, "charge": -0.93, "hydrogen_bonds_accepted": 0}]}], "another_path": {"mechanism": "associative: the centre takes a new group, and the bond breaks afterwards", "points": ["the reactants' complex", {"point": "saddle 4", "what": "Between the two ends of its descents, Si2–O7 forms and H18 moves from O7 to N5.", "unstable_mode_per_cm": "1460i", "that_mode_mostly_changes": ["N5–H18", "O7–H18"], "free_energy_at_25_C_kJ_per_mol": {"ωB97M-V": -4.3, "PBE0-D3(BJ)": -18.3, "r²SCAN-D4": -18.7, "LC-ωPBE-D3(BJ)": -15.6, "CCSD(T)": 0.8, "ωB97M-V in C-PCM": -28.1}, "energy_without_thermal_terms_by_ωB97M-V_kJ_per_mol": -51.2, "centre": "Si2", "centre's_charge": 1.8, "centre's_neighbours": [{"atoms": "Si2–N5", "group": "NH(Si), which leaves", "length_ang": 1.824, "bond_order": 0.57, "charge": -1.1, "hydrogen_bonds_accepted": 1}, {"atoms": "Si2–N1", "group": "NH₃", "length_ang": 1.927, "bond_order": 0.47, "charge": -0.77, "hydrogen_bonds_accepted": 0, "angle_from_the_leaving_atom": 95}, {"atoms": "Si2–N3", "group": "NH₂", "length_ang": 1.69, "bond_order": 0.88, "charge": -1.03, "hydrogen_bonds_accepted": 0, "angle_from_the_leaving_atom": 117}, {"atoms": "Si2–O4", "group": "OH", "length_ang": 1.651, "bond_order": 0.75, "charge": -0.9, "hydrogen_bonds_accepted": 0, "angle_from_the_leaving_atom": 114}, {"atoms": "Si2–O7", "group": "OH₂", "length_ang": 1.914, "bond_order": 0.41, "charge": -0.81, "hydrogen_bonds_accepted": 0, "angle_from_the_leaving_atom": 77}], "other_changing_bonds": [{"atoms": "N5–H18", "length_ang": 1.318, "bond_order": 0.4}, {"atoms": "O7–H18", "length_ang": 1.223, "bond_order": 0.41}]}, "intermediate 2", "saddle 3", "the products' complex"]}, "net_reaction": {"about": "That bond's reaction with the neutral reagent, between separate molecules in the continuum with no explicit water, each at 1 mol/L but for water, which is pure. Against eight measured equilibria, ωB97M-V's net reactions are 28 kJ/mol (109%) too favourable for the four in which HF replaces a borate's OH, and 6 (47%) off on average for the rest.", "smiles": "N[Si](N)(O)N[SiH3] + O >> N[SiH3] + N[Si](N)(O)O", "free_energy_at_25_C_kJ_per_mol": {"ωB97M-V": -39.7, "PBE0-D3(BJ)": -37.1, "r²SCAN-D4": -42.0, "LC-ωPBE-D3(BJ)": -36.2, "CCSD(T)": -38.1, "ωB97M-V in C-PCM": -42.7}, "energy_without_thermal_terms_by_ωB97M-V_kJ_per_mol": -24.9}, "other_saddles_or_held_points": {"about": "These are the structures' own B3LYP-D4 energies, with no thermal terms, above the reactants' complex. None is on the paths above.", "list": [{"between": ["the products' complex", "an adduct"], "is_a_saddle": true, "energy_kJ_per_mol": 23.6, "changing_bonds_ang": ["Si–N 2.51"]}, {"between": ["intermediate 1", "an adduct"], "is_a_saddle": true, "energy_kJ_per_mol": 88.2, "changing_bonds_ang": ["N–H 1.27", "O–H 1.29"]}]}, "starts_in_the_search": 14991, "series": ["Si–NHSiH₃, with NH₂ or OH on the centre, in which what changes is the number of OH groups on the centre", "Si(NH₂)₂(OH)–NHSiH₃ with each etchant"], "structures_ang": {"the separate cluster": ["N -0.468 0.579 2.081", "Si -0.015 0.574 0.437", "N 1.290 1.677 0.331", "O -1.118 1.071 -0.710", "N 0.180 -1.072 -0.034", "Si -0.251 -1.839 -1.521", "H -0.494 1.441 2.620", "H -1.112 -0.114 2.453", "H 1.650 1.953 -0.581", "H 2.042 1.643 1.017", "H -1.260 2.024 -0.802", "H 0.674 -1.667 0.631", "H -1.722 -1.955 -1.709", "H 0.326 -3.207 -1.509", "H 0.279 -1.109 -2.703"], "the reactants' complex": ["N 0.635 1.365 -2.018", "Si 0.346 0.481 -0.411", "N 1.769 -0.181 0.191", "O -0.170 1.750 0.451", "N -0.743 -0.756 -0.802", "Si -0.804 -2.393 -0.202", "O -1.065 1.407 2.934", "H 1.283 2.158 -1.913", "H -0.230 1.753 -2.421", "H 2.212 -1.007 -0.205", "H 2.412 0.363 0.761", "H -0.501 1.614 1.383", "H -1.541 -0.494 -1.386", "H -1.000 -2.439 1.269", "H 0.454 -3.115 -0.515", "H -1.945 -3.059 -0.873", "H -1.773 0.743 2.969", "H -0.378 1.063 3.527", "H 1.038 0.749 -2.737"], "saddle 1": ["N -1.879 1.171 -0.221", "Si -0.179 0.444 0.293", "N -0.826 -0.591 1.622", "O 0.305 1.948 0.760", "N 0.133 -0.281 -1.214", "Si 1.496 -1.247 -1.707", "O 1.403 -0.461 1.024", "H -2.328 1.668 0.557", "H -1.806 1.850 -0.988", "H -1.425 -1.376 1.349", "H -1.267 -0.107 2.408", "H 1.198 2.063 1.114", "H -0.547 -0.121 -1.957", "H 1.297 -1.499 -3.158", "H 2.792 -0.549 -1.531", "H 1.563 -2.557 -1.017", "H 0.500 -0.819 1.707", "H 2.114 0.011 1.488", "H -2.544 0.452 -0.529"], "intermediate 1": ["N 1.672 0.129 0.635", "Si -0.319 0.005 0.655", "N -2.253 -0.108 0.827", "O -0.428 1.476 1.427", "N -0.397 -0.104 -1.065", "Si 0.757 -0.040 -2.360", "O -0.249 -1.366 1.597", "H 2.043 0.957 0.153", "H 2.142 -0.686 0.223", "H -2.640 -0.980 0.452", "H -2.531 -0.070 1.813", "H 0.366 2.004 1.588", "H -1.342 -0.219 -1.434", "H 1.532 1.229 -2.342", "H 1.748 -1.146 -2.274", "H 0.007 -0.147 -3.632", "H -2.741 0.663 0.359", "H 0.601 -1.788 1.783", "H 2.032 0.193 1.595"], "saddle 2": ["N -0.555 -2.067 -1.204", "Si -0.360 -0.433 -0.148", "N 0.118 0.541 -1.614", "O -1.960 -0.601 0.230", "N -0.115 1.295 0.641", "Si 1.077 1.686 1.868", "O 0.897 -1.046 0.726", "H -1.288 -1.964 -1.914", "H -0.823 -2.879 -0.635", "H 0.969 0.259 -2.111", "H -0.612 0.725 -2.310", "H -2.346 0.050 0.835", "H -0.986 1.820 0.773", "H 0.924 3.124 2.208", "H 0.901 0.891 3.108", "H 2.432 1.457 1.320", "H 0.199 1.413 -0.631", "H 1.228 -1.942 0.564", "H 0.300 -2.330 -1.707"], "intermediate 2": ["N 1.580 1.133 -0.441", "Si 0.076 0.476 0.023", "N -0.728 2.283 -0.007", "O -1.026 -0.096 -1.093", "N 0.820 -1.342 0.048", "Si -0.368 -2.713 0.059", "O -0.334 0.249 1.623", "H 2.427 0.587 -0.562", "H 1.750 2.125 -0.576", "H -1.723 2.284 0.248", "H -0.266 2.930 0.643", "H -1.727 0.478 -1.429", "H 1.433 -1.456 -0.769", "H -0.712 -3.008 -1.343", "H 0.331 -3.864 0.675", "H -1.538 -2.332 0.867", "H -0.775 0.959 2.109", "H -0.670 2.720 -0.934", "H 1.449 -1.414 0.858"], "saddle 3": ["N 1.165 0.920 -0.909", "Si -0.217 1.017 0.037", "N -0.722 2.778 -0.246", "O -1.444 0.161 -0.602", "N 0.652 -1.680 0.835", "Si 0.095 -2.806 -0.373", "O -0.210 1.106 1.667", "H 1.624 0.037 -1.117", "H 1.813 1.703 -0.974", "H -1.557 3.031 0.301", "H 0.009 3.453 0.019", "H -2.118 -0.222 -0.021", "H 1.664 -1.541 0.879", "H 0.473 -2.277 -1.705", "H 0.672 -4.173 -0.244", "H -1.377 -2.913 -0.252", "H 0.100 0.328 2.154", "H -0.949 2.965 -1.232", "H 0.328 -1.886 1.784"], "the products' complex": ["N -1.327 -1.477 -0.250", "Si -1.266 0.091 0.737", "N -2.782 0.475 1.332", "O -0.220 -0.435 1.868", "N 1.657 1.119 -1.426", "Si 2.738 0.019 -0.587", "O -0.764 1.219 -0.287", "H -0.399 -1.773 -0.588", "H -1.926 -1.389 -1.082", "H -3.220 -0.030 2.098", "H -3.433 1.075 0.830", "H 0.003 0.126 2.627", "H 1.972 2.093 -1.442", "H 4.052 -0.153 -1.258", "H 2.053 -1.294 -0.522", "H 2.949 0.562 0.774", "H 1.450 0.854 -2.393", "H 0.162 1.184 -0.724", "H -1.700 -2.268 0.294"], "saddle 4": ["N 1.155 0.462 -1.514", "Si 0.124 -0.731 -0.408", "N -1.315 -0.403 -1.230", "O 1.239 -1.911 -0.712", "N 0.436 0.191 1.136", "Si -0.348 1.732 1.526", "O -0.719 -1.814 0.927", "H 2.121 0.548 -1.177", "H 1.222 0.125 -2.482", "H -1.366 0.158 -2.077", "H -2.199 -0.851 -1.011", "H 1.072 -2.764 -0.284", "H 1.416 0.160 1.442", "H -1.800 1.476 1.631", "H -0.089 2.731 0.461", "H 0.205 2.202 2.815", "H -1.687 -1.863 0.987", "H -0.245 -0.865 1.534", "H 0.778 1.415 -1.565"]}, "run_times": ["search by a learned potential (OrbMol-v2) plus a model of solvation, 3 runs (11 to 19 atoms): 59 to 1,349 s each on 16 vCPUs (AMD EPYC, Intel Xeon).", "convergence of saddles, with the descents to their ends, by B3LYP-D4 in C-PCM water, in PySCF, 6 runs (19 atoms): 220 to 359 s each on 8 vCPUs (AMD EPYC).", "relaxation of the lowest candidates by B3LYP-D4 in C-PCM water, in PySCF, 4 runs (19 atoms): 188 to 347 s each on 8 vCPUs (AMD EPYC, Intel Xeon).", "vibrations by B3LYP-D4 in C-PCM water, in PySCF, 9 runs (15 to 19 atoms): 123 to 327 s each on 16 vCPUs (AMD EPYC, Intel Xeon).", "def2-TZVPD single points in PySCF, in four functionals in SMD water, and in ωB97M-V also in C-PCM and a vacuum, 14 runs (3 to 19 atoms): 18 to 336 s each on 4 vCPUs (AMD EPYC, Intel Xeon).", "relaxation of the lowest candidates by B3LYP-D4 in C-PCM water, in PySCF, 5 runs (3 to 15 atoms): 15 to 186 s each on 4 vCPUs (AMD EPYC).", "search by a learned potential (OrbMol-v2) plus a model of solvation, 3 runs (3 to 7 atoms): 10 to 22 s each on 4 vCPUs (AMD EPYC).", "vibrations by B3LYP-D4 in C-PCM water, in PySCF, 4 runs (3 to 11 atoms): 7 to 155 s each on 4 vCPUs (AMD EPYC, Intel Xeon)."]}